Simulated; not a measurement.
{"material": "amorphous Hf₇₀Te₃₀ oxide", "nominal_atomic_percent": {"Hf": 23.33, "O": 66.67, "Te": 10.0}, "how_its_cells_were_made": "The learned potential PET-MAD-S 1.6 cooled 6 melts of about 100 atoms (starting temperature 4000 to 4400 K) at 89 to 98 K/ps, with its pressure corrected to DFT's, to 45% of their starting temperature, and then to 300 K in a few ps. VASP, in r²SCAN+rVV10 without spin, then relaxed each glass's atoms and volume at 0 K. Springs kept the hot anions from pairing. So fast a quench leaves more disorder than a real glass has, and the composition may really crystallise or unmix.", "cell": "Number 5 of 6. One cell's values scatter about the glass's.", "atoms_in_the_cell": {"Hf": 23, "O": 66, "Te": 10}, "structure": {"method": "A learned potential's quench, last relaxed in r²SCAN+rVV10 by our DFT code.", "cubic_cell_side_angstrom": 10.979, "positions_angstrom": {"Hf": [[0.88, 1.2, 6.2], [5.7, 5.4, 0.77], [3.03, 5.06, 2.85], [9.01, 1.21, 8.98], [0.9, 6.08, 0.7], [2.13, 0.41, 9.02], [2.84, 2.67, 0.37], [5.47, 2.65, 2.53], [10.65, 4.01, 4.94], [10.98, 4.48, 8.38], [1.54, 0.9, 3.17], [8.15, 1.74, 5.73], [10.38, 9.54, 7.11], [3.31, 8.22, 2.63], [8.96, 1.85, 2.08], [5.77, 2.25, 8.83], [8.72, 5.16, 2.37], [9.33, 7.25, 9.42], [8.01, 9.88, 3.87], [9.51, 6.87, 5.82], [5.64, 10.85, 1.26], [8.17, 3.99, 10.22], [2.89, 3.41, 7.95]], "O": [[0.33, 10.57, 4.75], [4.76, 4.21, 8.36], [7.71, 5.71, 0.41], [0.03, 0.4, 9.4], [2.86, 9.59, 9.31], [2.47, 1.5, 7.4], [6.15, 3.95, 10.3], [1.92, 5.23, 7.88], [1.78, 0.83, 0.11], [7.25, 10.72, 5.94], [6.48, 2.51, 4.65], [4.47, 6.5, 2.05], [10.14, 6.16, 1.45], [5.64, 0.2, 8.28], [5.02, 0.5, 3.38], [6.34, 8.73, 4.55], [4.65, 1.58, 0.88], [10.6, 5.43, 6.62], [4.35, 3.73, 3.96], [2.64, 2.24, 2.37], [7.59, 6.85, 3.0], [3.55, 6.51, 4.34], [4.79, 2.34, 6.73], [9.25, 0.7, 0.16], [7.16, 9.74, 2.08], [9.87, 0.77, 6.82], [9.26, 8.88, 5.12], [9.08, 3.39, 5.95], [9.11, 7.89, 7.58], [7.43, 1.94, 10.0], [0.08, 8.65, 9.03], [3.62, 9.18, 4.39], [9.73, 9.55, 2.69], [1.56, 4.94, 4.5], [9.05, 3.52, 0.93], [1.81, 4.41, 1.22], [8.43, 10.26, 8.36], [1.18, 10.44, 7.35], [7.44, 2.07, 7.59], [4.37, 6.88, 7.32], [9.75, 5.76, 4.15], [1.63, 9.76, 2.62], [3.43, 4.42, 6.14], [0.18, 6.1, 9.74], [0.56, 2.17, 4.4], [2.72, 0.75, 4.89], [8.94, 5.34, 8.89], [7.22, 7.69, 9.41], [4.81, 6.39, 10.13], [4.27, 4.01, 1.35], [7.0, 1.5, 1.89], [9.81, 3.0, 9.2], [0.31, 8.06, 6.15], [4.31, 9.42, 1.5], [8.98, 8.53, 0.05], [1.86, 6.79, 2.36], [1.67, 3.38, 9.62], [6.67, 4.29, 2.34], [1.94, 7.73, 10.94], [6.43, 10.0, 10.59], [10.89, 1.04, 1.93], [3.76, 1.95, 9.48], [8.61, 0.82, 3.91], [9.45, 3.41, 3.3], [0.68, 3.13, 6.86], [7.48, 6.54, 5.83]], "Te": [[4.35, 10.79, 5.01], [5.33, 3.78, 5.63], [2.45, 6.08, 5.93], [10.95, 10.81, 0.35], [6.32, 6.87, 4.39], [6.74, 9.84, 7.6], [1.91, 7.96, 9.09], [5.58, 6.01, 8.45], [7.11, 8.36, 0.28], [0.15, 8.95, 3.8]]}}, "density": {"method": "The volume that VASP's r²SCAN+rVV10 gave after the learned potential's quench.", "known_error": "It was 4% from the measured density (root mean square) in 45 oxide glasses and dense films.", "g_per_cm3": 8.08}, "thermal_conductivity": {"method": "Calculated by the harmonic theory of Allen and Feldman, in r²SCAN+rVV10 without spin, by our plane-wave PAW DFT code. That relaxed the cell's atoms again at its volume, to 0.003 eV/Å, and found its force constants by perturbation theory, at 500 eV and Γ. They were interpolated to 4×4×4 wavevectors, with the long-ranged forces of the Born charges. A mode's diffusivity sums its couplings to the others by the heat flux, and we gave that sum's delta function a Gaussian's standard deviation of 1.1 meV, which is four spacings of the lower half of the modes. The modes have Bose–Einstein statistics, and the structure is frozen at every temperature. Anharmonicity, the long free paths of sound waves, any electrons' heat and a film's interfaces are left out.", "known_error": "It usually reads low, and it failed its check on films. For about 55 bulk oxide glasses at room temperature, it gave a median 0.8 of the measured value, and 0.65 to 1.1 for eight in ten. About a quarter of those were measured as diffusivities, which we multiplied by our own heat capacities. For 19 oxide and nitride films the median was 0.8 too, but that range was 0.5 to 1.6, and it predicted the changes between one laboratory's films no better than assuming none. In–Zn and In–Ga–Zn oxides read 0.45 to 0.75, and no oxide of Hf or Zr could be checked. Other temperatures are nearly unchecked, and the cold values can be much lower still, as Si₃N₄'s was at 100 K.", "at_300_k_w_per_m_k": 0.689, "along_x_y_and_z_at_300_k_w_per_m_k": [0.675, 0.667, 0.726], "by_temperature_w_per_m_k": {"100 K": 0.352, "150 K": 0.477, "200 K": 0.571, "250 K": 0.639, "300 K": 0.689, "400 K": 0.752, "500 K": 0.788, "600 K": 0.809}}, "dielectric_response": {"method": "Perturbation theory in r²SCAN+rVV10 by our DFT code, on a shifted 2×2×2 mesh, with the ions' part from the harmonic modes at Γ. One soft mode can dominate that part in a cell.", "known_error": "These weren't themselves checked against measurements. In 356 oxide cells both constants were a median 2% above those of a method in VASP, whose static constant erred by about 25% against measured oxides. That one was 1.6 to 1.8 times too high for five of nine films with much La or Zr, and only 0.4 to 0.6 of the four highest measured constants, those of Nb₂O₅, SrTa₂O₆, LaLuO₃ and a bismuth borate.", "electronic_dielectric_constant": 4.41, "static_dielectric_constant": 18.2, "mean_born_charges_e": {"Hf": 5.03, "O": -2.36, "Te": 4.0}}, "run_times": ["r²SCAN+rVV10 relaxation, perturbation theory with a field and Allen–Feldman sums in our DFT code (99 atoms): 866 s on 16 vCPUs (AMD EPYC)."]}